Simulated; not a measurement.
{"formula": "Ag5SbSe5", "space_group": "C2/m", "property": "optical response and colour of a metal", "method": {"name": "r²SCAN", "program": "dft", "known_error": "In our tests on 21 metals, its reflectance near 633 nm missed the measured one by 4 percentage points in the median, but by 19 to 28 in copper, TiN and AuAl₂, and in an earlier test by 38 in VN."}, "notes": ["The spectrum is that of independent particles, without local fields or spin–orbit coupling. The free electrons' damping isn't calculated, but taken as 0.1 eV. The transitions between bands are smeared by 0.1 eV, and their lifetimes, which would smooth peaks and dips, are left out.", "A reflectance is a flat surface's at normal incidence, and the colour is that of its mirror reflection in daylight. They and ε are means over polarisations. The film is free-standing and has that mean ε, and the sunlight is AM1.5G. The sphere is far smaller than the wavelength, and a value for a range is a mean over photon energy.", "r²SCAN puts the filled d bands of Ag too high, so any transitions from them begin too low, in a true metal by some tenths of an eV.", "The lowest plasmon is taken as the first energy at which ε₁ rises through zero with an ε₂ under 2, or under 5 if that zero is sharp. The strongest peak of energy loss can lie far higher. Over 8 eV ε₁ often grazes zero, so the plasmon can be many eV wide, and another zero could have counted. Its energy hasn't been tested against measurement."], "values": {"unscreened_plasma_energy_of_free_electrons_eV": 3.16, "least_unscreened_plasma_energy_over_polarisations_eV": 2.33, "polarisation_of_plasmon_and_onset": "in the direction in which the crystal conducts best", "lowest_plasmon_eV": 15.24, "interband_onset_eV": null, "reflectance_percent": {"450 nm": 38, "550 nm": 37, "633 nm": 35, "650 nm": 35}, "permittivity_at_633_nm": {"ε1": 6.9, "ε2": 9.0}, "interband_ε2": {"0.5 eV": 38, "0.75 eV": 23, "1 eV": 11, "1.25 eV": 7.6, "1.5 eV": 9.2, "2 eV": 9.5, "3 eV": 13, "5 eV": 7.1}, "colour_CIELAB": {"L*": 67, "a*": 1, "b*": -1, "C*": 1}, "sunlight_absorbed_by_an_opaque_piece_percent": 56, "daylight_through_a_10_nm_film_percent": 40, "width_of_hyperbolic_range_eV": 0.0, "absorption_of_a_small_sphere_in_water_um2_per_um3": {"400 to 700 nm": 13, "700 to 1350 nm": 10}, "mean_interband_ε2_from_800_to_2500_nm": 16}, "structure": {"cell": {"a": 12.441, "b": 5.449, "c": 7.794, "beta": 107.81}, "sites": [["Ag", "2a", 0, 0, 0], ["Ag", "4i", 0.335, 0, 0.6751], ["Ag", "4i", 0.3459, 0, 0.1581], ["Sb", "2c", 0, 0, 0.5], ["Se", "2d", 0, 0.5, 0.5], ["Se", "4i", 0.1555, 0, 0.3084], ["Se", "4i", 0.1705, 0, 0.8376]], "relaxed_in": "r²SCAN", "starting_structure": "a calculated one from the Alexandria database"}, "ground_state": {"method": "r²SCAN", "program": "dft", "energy_above_hull_meV_per_atom": 59, "magnetic_order": "none"}, "notes_on_the_results": {"notes": ["The free electrons' plasma energy is 3.16 eV (3.9 along b, 3.0 at 36° from a and 2.3 at 54° from c). The plasmon is given for light polarised in the direction in which the crystal conducts best. That polarisation's ε₁ first rises through zero at 1.33 eV, but with an ε₂ of 9.7 that is too damped to count as a plasmon. The lowest zero that is sharp, or has little loss, is the plasmon at 15.24 eV.", "Up to 8 eV, the mean ε₂ of the transitions between bands has a local peak of 14 at 3.1 eV. For light polarised in the direction in which the crystal conducts best, the ε₂ of the transitions between bands is already over 1 at 0.3 eV, the lowest energy that is looked at, so no onset is given. A clear window, in which it stays under 1 just above the plasmon, is looked for only where the plasmon lies under 5 eV.", "At 633 nm, depending on the polarisation, the reflectance runs from 32 to 40%, a contrast of 8 points.", "Between 0.5 and 5 eV, a small sphere of it in water absorbs with its most prominent peak at 1.16 eV, where its cross-section for each volume is 14 μm² per μm³ and ε is −2.1 + 5.6i for the polarisation that absorbs most. By 5 eV that cross-section has risen further, to 72. The sphere's plasmon needs ε₁ near −3.5 and a small ε₂.", "From 6.78 eV to 8 eV, the highest that is looked at, ε₁ is negative for one polarisation and positive for another, and that is the widest of several such stretches. But to count as hyperbolic it has to be larger in size than ε₂ in both, and no such range is 0.05 eV wide. Within that stretch it comes nearest at 7.76 eV, where ε is −0.21 + 3.7i nearly perpendicular to the bc plane and 0.29 + 3.5i at 9° from c."]}, "run_times": {"this_property": ["r²SCAN single point with independent-particle optics (11 atoms, 240 k-points, 120-point k-mesh for the optics, 167 bands, k·p interpolation between the k-points): 47 s on 16 vCPUs (AMD EPYC)."]}}